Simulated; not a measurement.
{"formula": "Y2CoIr3Ge4", "space_group": "P-4m2", "property": "Mössbauer parameters", "of": {"nucleus": "193Ir"}, "method": {"name": "r²SCAN", "program": "dft", "known_error": "These runs use the DFT code's usual PAW data, as the ground state did."}, "notes": ["The hyperfine field rests on the calculated magnetic order, leaves out its orbital and dipolar parts, which can be as large, and isn't given as a value. It has hardly been tested at this nucleus, and may be several times off.", "Spin–orbit coupling is left out, which can move the gradients at and beside Ir. In our tests it moved some heavy elements' by next to nothing, and Bi's in Bi₂Se₃ by over half.", "The gradients are those of the magnetic state, whose order, uneven filling of the orbitals or slight distortion can give a site a gradient or an asymmetry that the structure's symmetry forbids.", "Where the asymmetry is near 1, the signs and Vzz's axis say little.", "A range runs over a site's atoms, which the magnetic state makes differ.", "The remaining notes are on the crystal's structure and ground state.", "r²SCAN puts the magnetic metals Cr, Fe and Co too low in energy beside many of their compounds, so one that has been made can seem unstable, most of all where that element is among its competing phases."], "caution": "Some of these results are doubtful; see the notes after them.", "structure": {"cell": {"a": 4.15, "c": 10.102}, "sites": [["Y", "2g", 0, 0.5, 0.2483], ["Co", "1a", 0, 0, 0], ["Ir", "1b", 0.5, 0.5, 0], ["Ir", "2g", 0, 0.5, 0.6323], ["Ge", "1c", 0.5, 0.5, 0.5], ["Ge", "1d", 0, 0, 0.5], ["Ge", "2g", 0, 0.5, 0.8723]], "relaxed_in": "r²SCAN", "starting_structure": "a calculated one from the Alexandria database"}, "values": {"sites": {"Ir1": {"isomer_shift_mm_per_s": 0.01, "quadrupole_splitting_mm_per_s": 0.89, "Vzz_1e21_V_per_m2": 5.76, "asymmetry": {"from": 0.08, "to": 0.1}, "Vzz_axis": "along c", "contact_hyperfine_field_T": null}, "Ir2": {"isomer_shift_mm_per_s": 0.91, "quadrupole_splitting_mm_per_s": -0.67, "Vzz_1e21_V_per_m2": {"from": -4.27, "to": -3.9}, "asymmetry": {"from": 0.26, "to": 0.82}, "Vzz_axis": "along c (towards a neighbouring Ge)", "contact_hyperfine_field_T": null}}, "mean_isomer_shift_mm_per_s": 0.61}, "ground_state": {"method": "r²SCAN", "program": "dft", "energy_above_hull_meV_per_atom": 53, "magnetic_order": "antiferromagnetic"}, "notes_on_the_results": {"notes": ["The parameters are for atoms at rest. Velocities are for the γ ray of 73 keV. The splitting has the sign of eQVzz, for the ground level's tabulated quadrupole moment Q of +751 mb (Stone, IAEA, INDC(NDS)-0833, 2021). A site's number counts its element's sites in the structure's order.", "At Ir1 the calculation gives a contact hyperfine field of zero.", "At Ir2, a coarser mesh of k-points changes the quadrupole splitting by 0.11 mm/s.", "At Ir2 the calculation gives a contact hyperfine field of size 0.0 to 0.6 T.", "By Löwdin's projections in the DFT code, Ir1's d orbitals hold 8.13 electrons, and dxy + dx²−y² − (dxz + dyz)/2 − dz² is −0.14, with z along the axis of Vzz; Ir2's d orbitals hold 8.16 electrons, and dxy + dx²−y² − (dxz + dyz)/2 − dz² is −0.03, with z along the axis of Vzz. These counts move charge from anions to cations, so they compare only between sites with like neighbours, and to about 0.03 electron. A positive imbalance makes Vzz more positive, but uneven p orbitals, which aren't counted, often outweigh it.", "The isomer shift is against Ir metal, from the density at the nucleus by a straight line that is fitted to the measured shifts of 7 sites. So few sites make the known error itself unsure, and five of them are complex ions, which we calculated in salts of our own choice.", "The remaining notes are on the crystal's structure and ground state.", "Only some starts reach its moments, and DFT often gives such a metal moments that the real one lacks, so this one's may not be real."]}, "run_times": {"this_property": ["r²SCAN single point with electric field gradients (40 atoms, 160 k-points, spin-polarised): 6.3 min on 16 vCPUs (Intel Xeon).", "r²SCAN single point with electric field gradients on a coarser k-mesh as a check (40 atoms, 70 k-points, spin-polarised): 7.4 min on 16 vCPUs (Intel Xeon).", "r²SCAN single point (40 atoms, 144 k-points, spin-polarised): 6.4 min on 16 vCPUs (AMD EPYC).", "Together these used 5.4 vCPU-hours."]}}